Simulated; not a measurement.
{"formula": "Hf4In5Al2", "space_group": "P2/m", "property": "electric field gradients and quadrupole couplings", "method": {"name": "r²SCAN", "program": "dft", "known_error": "In our tests on 74 crystals, 83 quadrupole couplings of various elements lay typically 10% from the measured ones, and within 25% four times in five, though small ones can be far off."}, "notes": ["The gradients are for atoms at rest. Vzz is the tensor's principal value of largest size. A coupling is the size of eQVzz/h, for the isotope's tabulated quadrupole moment Q (Stone, IAEA, INDC(NDS)-0833, 2021). A site's number counts its element's sites in the structure's order.", "Spin–orbit coupling is left out, which can move the gradients at and beside Hf and In. In our tests it moved some heavy elements' by next to nothing, and Bi's in Bi₂Se₃ by over half."], "caution": "Some of these results are doubtful; see the notes after them.", "structure": {"cell": {"a": 7.576, "b": 3.129, "c": 9.644, "beta": 94.43}, "sites": [["Hf", "2m", 0.2379, 0, 0.5561], ["Hf", "2m", 0.3264, 0, 0.1241], ["In", "1b", 0, 0.5, 0], ["In", "2n", 0.0609, 0.5, 0.3088], ["In", "2n", 0.3223, 0.5, 0.8425], ["Al", "2n", 0.4391, 0.5, 0.3686]], "relaxed_in": "r²SCAN", "starting_structure": "a calculated one from the Alexandria database"}, "values": {"sites": {"Hf1": {"Vzz_1e21_V_per_m2": -22.4, "asymmetry": 0.25, "isotope": "177Hf", "quadrupole_coupling_size_MHz": 1822, "highest_NQR_line_MHz": 388}, "Hf2": {"Vzz_1e21_V_per_m2": -21.8, "asymmetry": 0.31, "isotope": "177Hf", "quadrupole_coupling_size_MHz": 1780, "highest_NQR_line_MHz": 378}, "In1": {"Vzz_1e21_V_per_m2": -13.5, "asymmetry": 0.93, "isotope": "115In", "quadrupole_coupling_size_MHz": 252, "highest_NQR_line_MHz": 38.9}, "In2": {"Vzz_1e21_V_per_m2": -7.46, "asymmetry": 0.2, "isotope": "115In", "quadrupole_coupling_size_MHz": 139, "highest_NQR_line_MHz": 23.1}, "In3": {"Vzz_1e21_V_per_m2": -6.3, "asymmetry": 0.46, "isotope": "115In", "quadrupole_coupling_size_MHz": 118, "highest_NQR_line_MHz": 19.3}, "Al": {"Vzz_1e21_V_per_m2": -1.01, "asymmetry": 0.99, "isotope": "27Al", "quadrupole_coupling_size_MHz": 3.58, "highest_NQR_line_MHz": 0.949}}}, "ground_state": {"method": "r²SCAN", "program": "dft", "energy_above_hull_meV_per_atom": 45, "magnetic_order": "none"}, "notes_on_the_results": {"notes": ["By Löwdin's projections, Al's p orbital along the axis of Vzz holds 0.79 electrons, and the two across it 0.76 each on average. These counts move charge from anions to cations, so they compare only between sites with like neighbours, and to about 0.03 electron. In our tests an imbalance of under 0.2 electron followed the gradient poorly.", "At Hf1, Hf2, In1, In2 and In3, a coarser mesh of k-points may change the gradient by up to a quarter, or by 0.04 × 10²¹ V/m² where it is small.", "Where the asymmetry is near 1, Vzz's sign and axis say little."]}, "run_times": {"this_property": ["r²SCAN single point with electric field gradients, 2 runs (11 atoms): 19 s (400 k-points) and 41 s (840 k-points) on 16 vCPUs (Intel Xeon).", "r²SCAN single point (11 atoms, 400 k-points): 40 s on 16 vCPUs (Intel Xeon).", "Together these used 27 vCPU-minutes."]}}